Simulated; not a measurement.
{"fragment": "Si3H8", "formula": "Si3H8", "covered_by": "acac*, 5 in the cell, or 3.4 a nm²", "abbreviations": {"acac": "acetylacetonate, C5H7O2"}, "face": "CoSi₂(111)", "about": "Part of a network of reactions for the thermal atomic layer deposition of CoSi2 on itself. The slab was cut from the crystal at rev-vdW-DF2's lattice (a = 5.349 Å), and is 10.7 Å thick, with its lowest 50% of atoms held and Si outermost. In rev-vdW-DF2 it had the lowest surface energy of 18 endings of 9 low-index faces that aren't polar, each in its smallest cell, at chemical potentials midway between those of the film's equilibria with its two neighbouring solids. In rev-vdW-DF2's tests of this slab with Cl, CO and an adatom, a finer k-mesh than the energies' moved an energy of adsorption by up to 0.02 eV (1.6%), a wider cell (where the site was the same) by 0.01 eV (1.2%), and more held layers by 0.09 eV (7.5%), where the percentages are of those energies' mean size.", "method": "Plane-wave PAW DFT in our DFT code. rev-vdW-DF2 made the structures and vibrations, from starts that learned potentials proposed, and r²SCAN+rVV10, optB88-vdW and RPBE are single points on those structures. optB88-vdW is close kin to rev-vdW-DF2, so their agreement shows little. RPBE has no dispersion, so it binds large fragments too weakly, to the slab and to each other. A star marks what is adsorbed. Energies are electronic, with no zero-point energy unless they say so. PET-MAD ran with D3 dispersion. The slab is Co48Si96, with its lowest 72 atoms held, in a cell of 1.49 nm² by 32.5 Å, with a dipole correction. Its k-mesh is 2×2 shifted for structures and 3×3 shifted for energies, which are extrapolated from a Gaussian smearing of 0.2 eV. Each energy had a search for lower electronic states. rev-vdW-DF2's also tested for a magnet, and the other methods have spin only where it found one. In a bond or a structure the slab's atoms are marked (s) and the layer's (l), and z is from the slab's highest atom under the layer alone. Atoms count as bonded within 1.22 times the sum of their covalent radii plus 0.1 Å, and hollows of different stacking aren't told apart. Wavenumbers are with the slab held still, so by the reduced mass the stretch of a bond to one of its atoms is too low, by up to about half where that atom is much the lighter. The layer is held still too, so the stretch of a heavy atom's bond to one of its light atoms can be several times too low. The layer's copies are spectators, and whatever the equation names is added to them. Every structure has that same count, which stay whole on the slab but are arranged anew, and its energy is taken against the layer alone, as its own search arranged it, which needn't be the lowest way. What is added can squeeze the spectators into the rest of a small cell, which can cost more than on a wide face at this coverage. Only a metal atom that is added, bare or in a complex, may bond to spectators, and not if one of its ligands is their like. Any other bond to one counts as another species, and so as another step. Whether such a layer would form, or last at a process's temperature, isn't tested here.", "the_layer_alone_in_rev-vdW-DF2": {"copies_by_their_bonds": {"O to 1 Si (×2)": 5}}, "known_errors": ["Against 9 binding energies of H, O and small molecules on Ru, Rh and Ir, derived from measurements, the mean absolute error was 0.33 eV (29% of the mean size) in rev-vdW-DF2, 0.49 (43%) in r²SCAN+rVV10, 0.33 (29%) in optB88-vdW and 0.29 (25%) in RPBE. In rev-vdW-DF2, all of them were too strong. RPBE's error is mostly that of NH₃ and two alkanes, which it binds too weakly or not at all. In rev-vdW-DF2, 7 differences between them of over 0.2 eV (0.61 on average) were 25% off, and 100% had the right sign. So rev-vdW-DF2 missed our pass mark (0.2 eV and 25%, with differences under 50% off and 85% right in sign). Trends between faces are barely tested. No measured case had a halogen, a precursor or a large ligand, or was on Mo or a compound.", "That check is of clean faces. Among spectators only two values were checked, water's binding among O on Ru and CO's barrier to burning among O on Rh (with 0.44 of a layer, against the measured 0.5), and the mean absolute error was 0.18 eV (20% of the mean size) in rev-vdW-DF2, 0.33 (37%) in r²SCAN+rVV10, 0.18 (21%) in optB88-vdW and 0.27 (30%) in RPBE. These are too few for a pass.", "A lower arrangement may exist. A fragment that is no step's reactant has seldom had such a start.", "Of 161 random states and tops on covered faces, a search twice as long from another seed found one lower by over 0.1 eV for 29 (18%), by 1.12 eV at most, and only a higher one for 25. It found one for 1 of the 2 that had none.", "In 14 random cases with no spin in the narrower cells, VASP's r²SCAN+rVV10 gave the saddles' heights over their two ends within 0.008 eV of this program's on average (1.0% of their mean size), and 0.04 eV at worst."], "search": "The learned potential PET-MAD relaxed 56 starts, and then 32 changes to the lowest. The starts brought the free molecule down onto the layer or into a hole in it, or took its poses from the clean face, so a lower form may lie behind a barrier. Some were set aside, as two spectators came within bonding distance (3 starts); a spectator broke up (2 starts); it bonded to a spectator (1 start). Another learned potential relaxed the lowest again. DFT relaxed 4 of the proposed structures.", "reaction": "Si3H8(g) → Si3H8*", "its_energy_eV": {"covered": {"rev-vdW-DF2": -0.35, "r²SCAN+rVV10": -0.34, "optB88-vdW": -0.51, "RPBE": 0.22, "range": "0.73 eV, 206% of their mean size (0.17 eV without RPBE)", "signs": "differ, but only by RPBE's"}, "clean": {"rev-vdW-DF2": -0.52, "r²SCAN+rVV10": -0.5, "optB88-vdW": -0.63, "RPBE": 0.28}}, "rise_from_the_clean_face_eV": {"rev-vdW-DF2": 0.17, "r²SCAN+rVV10": 0.16, "optB88-vdW": 0.12, "RPBE": -0.07, "range": "0.24 eV, 185% of their mean size (0.05 eV without RPBE)", "signs": "differ, but only by RPBE's"}, "in_rev-vdW-DF2": {"bonded": "it lies clear of the slab", "bonded_on_the_clean_face": "no bond to the slab", "bonds_to_the_slab_Å": "none, and the nearest contact is 5.01 Å", "own_bonds_Å": {"Si1–H2": 1.5, "Si1–H3": 1.5, "Si1–H4": 1.49, "Si1–Si5": 2.35, "Si5–H6": 1.5, "Si5–H7": 1.5, "Si5–Si8": 2.35, "Si8–H9": 1.5, "Si8–H10": 1.5, "Si8–H11": 1.49}, "bader_charge_e": 0.01, "bader_charges_e": {"Si1": 1.94, "Si5": 1.26, "Si8": 1.95}, "work_function_eV": {"the_layer_alone": 2.62, "with_it": 2.69}, "wavenumbers_cm-1": "24 29 38 43 55 79 96 135 158 315 371 407 417 446 545 574 684 686 838 855 896 912 915 918 923 2123 2132 2138 2143 2149 2150 2172 2175", "to_the_nearest_spectators_Å": ["H11–H(l) 2.45", "H4–H(l) 2.55", "Si1–H(l) 3.37"], "structure_Å": "Si1 0.00 0.00 6.28; H2 0.66 1.31 6.59; H3 -1.43 0.07 6.72; H4 0.03 -0.20 4.80; Si5 1.14 -1.73 7.38; H6 1.05 -1.49 8.86; H7 0.47 -3.04 7.09; Si8 3.40 -1.84 6.76; H9 4.04 -0.50 6.95; H10 4.13 -2.83 7.60; H11 3.53 -2.22 5.32; H(l) 3.90 -4.07 3.77; H(l) 2.30 -0.09 3.63; H(l) -2.06 1.56 4.11"}, "notes": ["Some of the clean face's values are from a cell of another width."], "run_times": ["a search for a fragment's layers with the learned potential PET-MAD (270 atoms): 12,859 s on 16 vCPUs (AMD EPYC).", "anneals by molecular dynamics, and relaxations with a learned potential, and not DFT (214 atoms): 112 s on one shared H100.", "relaxations with a learned potential, and not DFT, 2 runs (214 to 225 atoms): 5 to 11 s each on one shared H100.", "rev-vdW-DF2 relaxation of a slab in our DFT code, 8 runs (214 to 225 atoms): 480 to 1,047 s each on 16 vCPUs (AMD EPYC, Intel Xeon).", "rev-vdW-DF2 single point on a slab in our DFT code, with a search for lower electronic states, 2 runs (214 to 225 atoms): 455 to 589 s each on 32 vCPUs (AMD EPYC).", "a search for a fragment's poses with the learned potential PET-MAD (155 atoms): 873 s on 16 vCPUs (AMD EPYC).", "a search for a fragment's poses among spectators with the learned potential PET-MAD (225 atoms): 1,490 s on 16 vCPUs (Intel Xeon).", "r²SCAN+rVV10 single point on a slab in our DFT code, with a search for lower electronic states, 2 runs (214 to 225 atoms): 324 to 403 s each on 32 vCPUs (AMD EPYC, Intel Xeon).", "optB88-vdW single point on a slab in our DFT code, with a search for lower electronic states, 2 runs (214 to 225 atoms): 90 to 152 s each on 32 vCPUs (AMD EPYC, Intel Xeon).", "RPBE single point on a slab in our DFT code, with a search for lower electronic states, 2 runs (214 to 225 atoms): 54 to 63 s each on 32 vCPUs (AMD EPYC).", "rev-vdW-DF2 single point on a slab in our DFT code, with a search for lower electronic states (214 atoms): 65 s on 16 vCPUs (AMD EPYC).", "rev-vdW-DF2 force constants of an adsorbate by finite differences in our DFT code, 2 runs (225 atoms): 1,132 to 2,319 s each on 16 vCPUs (AMD EPYC, Intel Xeon)."]}